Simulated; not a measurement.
{"formula": "Nb4BC2", "space_group": "Cmcm", "property": "vacancy", "of": {"defect": "Nb vacancy", "site": ["Nb", "8f", 0, 0.2738, 0.6167], "charge": 0}, "method": {"name": "r²SCAN supercell, relaxed in a fixed cell", "program": "dft", "known_error": "In 25 pure metals the vacancy's energy was 0.3 eV from the measured one on average and up to 1.1 eV off; no alloy or metallic compound was checked, and of magnetic compounds only two oxides, whose O vacancies were 0.3 and 0.9 eV too high."}, "notes": ["It is in a supercell of 70 atoms that repeats every 9.5 Å.", "In the compound the chemical potential of Nb is at most its element's, and wherever it is lower, the vacancy costs less by as much.", "An element's sites are numbered in the order in which the structure lists them."], "structure": {"cell": {"a": 3.206, "b": 10.261, "c": 10.736}, "sites": [["Nb", "4a", 0, 0, 0], ["Nb", "4c", 0, 0.4439, 0.25], ["Nb", "8f", 0, 0.2738, 0.6167], ["B", "4c", 0, 0.1016, 0.25], ["C", "8f", 0, 0.361, 0.0644]], "relaxed_in": "r²SCAN", "starting_structure": "a calculated one from the Alexandria database"}, "values": {"formation_energy_with_its_atom_put_in_its_element_eV": 4.09, "the_same_with_no_atom_moved_eV": 4.86, "element_as": "bcc Nb (space group Im-3m)", "change_of_net_moment_muB": 0.0}, "ground_state": {"method": "r²SCAN", "program": "dft", "energy_above_hull_meV_per_atom": 53, "magnetic_order": "none"}, "notes_on_the_results": {"notes": ["Of the sites that DFT relaxed, the cheapest is Nb3.", "Relaxing moves the nearest atoms: 3 C by 0.05 Å outwards; 2 B by 0.20 Å outwards.", "A learned potential (PET-OMat) gave DFT its first guesses, and found no other low minimum by pushing the atoms around this vacancy. Also relaxed: Nb1, 0.26 eV higher (its largest move is B's 0.21 Å); Nb2, 0.62 eV higher (its largest move is Nb's 0.07 Å). That comparison is only on the relaxation's coarser k-points."]}, "run_times": {"this_property": ["The learned potential PET-OMat, relaxations of a supercell with a vacancy (69 atoms, 3 defect positions): 58 s on 16 vCPUs (Intel Xeon).", "r²SCAN relaxation in a fixed cell, 4 runs (16 k-points): from 13 s (69 atoms, 5 steps) to 59 s (69 atoms, 6 steps) on 16 vCPUs, summing to 2.1 min.", "r²SCAN single point, 12 runs: from 7 s (14 atoms, 900 k-points) to 5.5 min (70 atoms, 180 k-points) on 16 vCPUs, summing to 13 min.", "r²SCAN single point (14 atoms, 80 k-points): 11 s on 4 vCPUs (Intel Xeon).", "Together these used 4.2 vCPU-hours.", "Its runs, timed or not, include those on the perfect crystal, but not any shared ones behind its element's energy."]}}